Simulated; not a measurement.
{"formula": "C14H14CuN4O8", "space_group": "P-1", "property": "band gap and magnetic moments under pressure", "method": {"name": "r²SCAN+rVV10, from cells of slightly less and more volume with the shape and atoms relaxed, at 0 K", "program": "dft", "known_error": "In our tests of r²SCAN on nine mostly stiff crystals without moments, the gap's dE/d ln V was on average 1.0 eV from the measured one and its dE/dP 7 meV per GPa, though a soft crystal's error per GPa can be many times that, and those tests say nothing of a magnet's slopes."}, "notes": ["Its molecules, chains or layers are only weakly bound to one another, so the modulus, and any slope per GPa, is rough.", "The remaining notes are on the crystal's structure and ground state.", "r²SCAN binds monovalent Cu in oxides too weakly against divalent Cu and the metal, by about 0.1 eV for each Cu atom in our test against measurement. So it makes Cu₂O unstable against CuO and Cu, though the real one is stable.", "Without a U, the gap in r²SCAN+rVV10 of a compound with moments on an open d shell can be several times too narrow.", "r²SCAN+rVV10 can choose the wrong magnetic order, or give one to a crystal that really has none."], "caution": "Some of these results are doubtful; see the notes after them.", "structure": {"cell": {"a": 7.119, "b": 7.544, "c": 8.437, "alpha": 111.13, "beta": 95.04, "gamma": 116.99}, "sites": [["Cu", "1a", 0, 0, 0], ["C", "2i", 0.1849, 0.8197, 0.7666], ["C", "2i", 0.2164, 0.4227, 0.0155], ["C", "2i", 0.3048, 0.7124, 0.4204], ["C", "2i", 0.3371, 0.7294, 0.7257], ["C", "2i", 0.3635, 0.6757, 0.1307], ["C", "2i", 0.3641, 0.2278, 0.5948], ["C", "2i", 0.379, 0.2211, 0.4337], ["O", "2i", 0.0568, 0.8036, 0.6467], ["O", "2i", 0.0992, 0.3519, 0.8645], ["O", "2i", 0.2035, 0.9032, 0.9333], ["O", "2i", 0.2333, 0.3069, 0.089], ["N", "2i", 0.4143, 0.7421, 0.5734], ["N", "2i", 0.4381, 0.7326, 0.3175], ["H", "2i", 0.1402, 0.6817, 0.3858], ["H", "2i", 0.2316, 0.2056, 0.6537], ["H", "2i", 0.2697, 0.752, 0.1141], ["H", "2i", 0.2466, 0.5554, 0.7018], ["H", "2i", 0.2617, 0.1972, 0.3269], ["H", "2i", 0.4834, 0.8209, 0.8402], ["H", "2i", 0.5082, 0.74, 0.0854]], "relaxed_in": "r²SCAN+rVV10", "starting_structure": "a measured one from the Crystallography Open Database"}, "values": {"gap_slope_with_pressure_meV_per_GPa": -18.7, "gap_slope_with_log_volume_eV": 0.37, "least_direct_gap_slope_with_log_volume_eV": -0.44, "log_moment_slope_with_log_volume": null, "hydrostatic_bulk_modulus_GPa": 19.8}, "ground_state": {"method": "r²SCAN+rVV10", "program": "dft", "energy_above_hull_meV_per_atom": 216, "band_gap_eV": 1.81, "magnetic_order": "ferromagnetic", "kind_of_order_is_decided_in_this_method": false}, "notes_on_the_results": {"notes": ["With 2% less and more volume (steps of 0.02 in ln V), and the shape and atoms relaxed, in the same magnetic order, the pressure changes by +0.43 and −0.36 GPa, which is a bulk modulus of 19.8 GPa. Each 1% of volume changes a by 0.21%, b by 0.18% and c by 0.09%, and the angles too.", "The r²SCAN+rVV10 gap changes by −8 meV when squeezed and by +7 meV when stretched, so dE/d ln V is 0.37 eV and dE/dP is −18.7 meV per GPa.", "The least direct gap changes by +8 meV when squeezed and by −10 meV when stretched, so its dE/d ln V is −0.44 eV and its dE/dP is 22.0 meV per GPa.", "The moments are too weak for a slope, at 0.028 μB per atom. From the squeezed cell to the stretched one, the integral of the spin density's size is 0.028, 0.028 and 0.028 μB per atom.", "A slope of under 1 eV in the volume is within the method's error, so even its sign is unsure.", "The remaining notes are on the crystal's structure and ground state.", "The magnetic order is undecided, since the lowest states are too close to rank with confidence. The spins lie 7.1 Å or more apart and hardly couple, so they would be paramagnetic at all but the lowest temperatures.", "The gap depends on the order: in r²SCAN+rVV10 and on the same k-points, another state, with opposed spins and no net moment, has a gap that is 0.07 eV wider."]}, "run_times": {"this_property": ["r²SCAN+rVV10 relaxation in a fixed cell, 11 runs (41 atoms, 120 k-points, spin-polarised): from 42 s (1 step) to 2.2 min (8 steps) on 16 vCPUs (AMD EPYC), summing to 18 min.", "r²SCAN+rVV10 single point with band energies, 3 runs (41 atoms, 120 k-points, spin-polarised): from 35 s (bands at 39 k-points) to 46 s (bands at 76 k-points) on 16 vCPUs (AMD EPYC), summing to 2.0 min.", "Together these used 5.3 vCPU-hours."]}}